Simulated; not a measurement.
{"formula": "Ni9IrGe2", "space_group": "P4/mmm", "property": "Bader charges", "method": {"name": "r²SCAN, with Bader's analysis of the density", "program": "our DFT code", "known_error": "In our tests on over 100 crystals, our DFT code's and VASP's mean charges of an element differed by 0.01 e in the median, and by about 0.3 e at most, in perchlorates, where our DFT code's match a calculation with all the electrons."}, "notes": ["Sites are numbered by element in the order of the structure's list, and are given only where an element's atoms differ by 0.05 e or more.", "A Bader charge is not an oxidation state: in a salt it's usually smaller, and in an alloy it also counts how the atoms share the space.", "Our own script averages the atoms' charges, and gives any maximum of the density on a bond between two like atoms of a non-metal or metalloid to those atoms.", "Electrons between the atoms, as in an electride, count as an atom's unless the density has a maximum there.", "The values leave out spin–orbit coupling.", "The remaining notes are on the crystal's structure and ground state.", "The magnetic orders were compared without spin–orbit coupling, which is strong on Ir, and can change which is lowest.", "r²SCAN can give a metal moments that are too large, or that the real one lacks, and can choose the wrong order."], "structure": {"cell": {"a": 3.562, "c": 10.648}, "sites": [["Ni", "1a", 0, 0, 0], ["Ni", "2e", 0, 0.5, 0.5], ["Ni", "2g", 0, 0, 0.3355], ["Ni", "4i", 0, 0.5, 0.1698], ["Ir", "1c", 0.5, 0.5, 0], ["Ge", "2h", 0.5, 0.5, 0.3361]], "relaxed_in": "r²SCAN", "starting_structure": "a calculated one from the Alexandria database"}, "values": {"mean_charges_e": {"Ni": 0.02, "Ir": -0.51, "Ge": 0.16}, "charges_of_unlike_sites_e": {"Ni1": 0.17, "Ni2": -0.07, "Ni3": -0.05, "Ni4": 0.06}, "mean_basin_volumes_Å3": {"Ni": 10.4, "Ir": 15.9, "Ge": 12.6}}, "ground_state": {"method": "r²SCAN", "program": "our DFT code", "energy_above_hull_meV_per_atom": 43, "magnetic_order": "ferromagnetic"}, "run_times": {"this_property": ["Our DFT code, r²SCAN single point with Bader charges (12 atoms, 784 k-points, spin-polarised): 1.8 min on 16 vCPUs (Intel Xeon)."]}}